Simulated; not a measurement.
{"formula": "Ba3Zn6Si4TeO20", "space_group": "C2/m", "property": "spin–orbit splittings at the band edges", "method": {"name": "r²SCAN with spin–orbit coupling", "program": "dft", "known_error": "In our tests on 11 semiconductors with no atom heavier than tellurium, r²SCAN's split-off energies were typically 5% under the measured ones (in Carrier and Wei, arXiv:cond-mat/0403409), while its gaps are usually too narrow, and its spin splittings have had only one test against measurement (Sakano et al., arXiv:1205.3005)."}, "notes": ["The bands, and so the gap, were made self-consistent with spin–orbit coupling, with no atom moved.", "The crystal has an inversion, which with time reversal keeps every level twofold, so no band's spins are split.", "Coordinates of k are in the reciprocal axes of the conventional cell.", "The remaining notes are on the crystal's structure and ground state.", "The gap in r²SCAN is typically 20 to 30% too narrow, by our tests."], "values": {"r²SCAN_gap_without_the_coupling_eV": 3.47, "r²SCAN_gap_with_the_coupling_eV": 3.47, "valence_top_at": "zone-boundary point k = (0, 0, 0.5)", "conduction_bottom_at": "Γ", "valence_spin_splitting_meV": 0, "valence_spin_splitting_coefficient_α_eV_Å": 0, "conduction_spin_splitting_meV": 0, "conduction_spin_splitting_coefficient_α_eV_Å": 0}, "measured": ["Measured on Ba3Zn6(TeO6)(Si2O7)2 (monoclinic): band gap 4.4 eV."], "structure": {"cell": {"a": 15.968, "b": 11.499, "c": 5.139, "beta": 107.24}, "sites": [["Ba", "2a", 0, 0, 0], ["Ba", "4i", 0.2873, 0, 0.2514], ["Zn", "4h", 0, 0.3444, 0.5], ["Zn", "8j", 0.1435, 0.2798, 0.1717], ["Si", "8j", 0.1498, 0.131, 0.6575], ["Te", "2b", 0, 0.5, 0], ["O", "4i", 0.1101, 0, 0.5346], ["O", "4i", 0.4298, 0, 0.633], ["O", "8j", 0.0707, 0.3818, 0.8931], ["O", "8j", 0.09, 0.2258, 0.4488], ["O", "8j", 0.141, 0.1362, 0.9639], ["O", "8j", 0.2493, 0.3657, 0.3406]], "relaxed_in": "r²SCAN", "starting_structure": "a calculated one from the Materials Project"}, "ground_state": {"method": "r²SCAN", "program": "dft", "energy_above_hull_meV_per_atom": 0, "magnetic_order": "none"}, "notes_on_the_results": {"notes": ["Without the coupling, neither edge is a threefold level that lies clear of the other bands, so no split-off energy is given."]}, "run_times": {"this_property": ["r²SCAN+SOC single point with band energies (34 atoms, 24 k-points, with a search for the band edges over many further k-points): 39 s on 16 vCPUs (AMD EPYC)."]}}